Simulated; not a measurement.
{"formula": "YAgTe2", "space_group": "P-42_1m", "property": "doping limits", "method": {"name": "r²SCAN+rVV10 supercells of the charged native defects, at one k-point, corrected for their size, and set against HSE06's band edges", "program": "VASP 6.6.1, with our DFT code for the band edges and the permittivity, and pydefect 0.10.1 for the correction", "known_error": "Where two crystals' limits differed by 0.75 eV or more, the one with the lower value had reached the higher measured carrier density in 26 of 26 p-type pairs, mostly against three oxides, and 36 of 47 n-type ones, and in wide gaps the limits can be too hopeful by 0.7 eV or more."}, "notes": ["The limits are from vacancies of Ag, Y and Te; interstitial Ag, Y and Te; the antisites Te on Ag, Te on Y, Ag on Te, Y on Te, Y on Ag and Ag on Y. Net charges are in brackets, with any spin. With its electrons paired, each is taken at its usual charges, or, if it has none, at growing charges of both signs, up to one that is too great for it, and beyond 4 only as far as its ions' full charges lead. Unpaired electrons are tried where one of those states has a level for them. A listed state needn't be the defect's stable one anywhere in the gap, and at a high charge may include carriers that the host traps beside it. The supercell has 48 atoms, and its images lie 10.1 Å apart. There, at one mean-value k-point, away from Γ, VASP relaxed 63 defect structures with PBEsol, and then, with r²SCAN+rVV10, each defect's best at each charge that it held. A relaxation stops, often at its first step in the second functional, once it is predicted to gain under 4 meV more in the first or 8 meV in the second, and that gain is counted. One that runs out of steps may have up to 50 meV left. The size correction (after Kumagai and Oba) uses a static permittivity of 16.3 to 17.8 by axis.", "A limit is the Fermi level at which the first of these native defects costs nothing, and says nothing of whether a dopant dissolves or is shallow.", "The remaining notes are on the crystal's structure and ground state.", "r²SCAN+rVV10 puts Cu's and Ag's filled d levels too high, so such a compound's gap is typically 0.6 to 1.1 eV too narrow, and can close."], "caution": "Some of these results are doubtful; see the notes after them.", "structure": {"cell": {"a": 7.114, "c": 4.633}, "sites": [["Ag", "2a", 0, 0, 0], ["Y", "2c", 0, 0.5, 0.2001], ["Te", "4e", 0.2026, 0.7026, 0.7129]], "relaxed_in": "r²SCAN+rVV10", "starting_structure": "a calculated one from the Materials Project"}, "values": {"host_band_gap_eV": 1.45, "p_type_limit_above_valence_band_eV": -0.14, "n_type_limit_below_conduction_band_eV": 0.58, "growth_for_these_limits": "the best for each doping"}, "ground_state": {"method": "r²SCAN+rVV10", "program": "our DFT code", "energy_above_hull_meV_per_atom": 2, "magnetic_order": "none"}, "notes_on_the_results": {"notes": ["Aligned by the mean electrostatic potential, HSE06's valence-band top lies 0.23 eV below r²SCAN+rVV10's, and its conduction-band bottom 0.15 eV above r²SCAN+rVV10's, whose gap is 1.06 eV with the supercell's settings. These values leave out spin–orbit coupling, which narrows the ground state's gap by 0.03 eV. The chemical potentials are bounded by the crystal's competing phases, calculated in our DFT code with r²SCAN+rVV10 at 0 K. Any lower form of its own formula is ignored. These energies put the crystal 2 meV per atom above its competing phases of other formulas, which is within the functional's error, so it is taken as level with them, which narrows the chemical potentials' range or fixes them.", "p-type limit: −0.14 eV, counted from the valence-band top into the gap, and so inside the band. Only with the Fermi level there would interstitial Ag (+) cost nothing. By HSE06's edges that is too near the edge to tell whether p-type doping is hindered. This is with chemical potentials, counted from the elements at 0 K, of −0.08 eV for Ag, −4.10 eV for Y and −0.08 eV for Te, in equilibrium with solid Ag₂Te from the Materials Project, solid Y₂Te₃ from the Materials Project and solid YTe₃ from the Materials Project.", "In that growth, with the Fermi level at the valence-band top, the formation energies, in the order in which the donors would pin it, are 0.14 eV for interstitial Ag (+), 0.54 eV for Y on Ag (2+), 0.85 eV for interstitial Y (3+), 1.63 eV for Te on Ag (3+), 1.37 eV for Te on Ag (2+, spin 1/2), 0.79 eV for Te on Y (+), 2.42 eV for Ag on Te (3+), 4.12 eV for Y on Te (5+), 1.70 eV for interstitial Y (2+, spin 1/2), 1.97 eV for the Te vacancy (2+), 4.17 eV for Y on Te (4+, spin 1/2), 1.12 eV for Te on Ag (+), 1.53 eV for Y on Ag (+, spin 1/2), 5.56 eV for Y on Te (3+), 2.38 eV for Ag on Te (+), 5.37 eV for Y on Te (2+, spin 1/2) and 6.27 eV for Y on Te (+, spin 1). Where a defect costs more at a greater charge, by these energies it never takes that charge with the Fermi level in the gap. For a lower form of Y on Te (3+) there is only a rough estimate from PBEsol, by which it would pin the Fermi level later. Interstitial Ag (+) has 2 Ag at 2.76 Å, 4 Te at 2.82 to 2.87 Å and 2 Y at 3.72 to 3.75 Å.", "n-type limit: 0.58 eV, counted from the conduction-band bottom into the gap. With the Fermi level there, the Ag vacancy (−) costs nothing. This is with chemical potentials, counted from the elements at 0 K, of 0.00 eV for Ag, −3.85 eV for Y and −0.24 eV for Te, in equilibrium with elemental Ag, solid Ag₂Te from the Materials Project and solid Y₂Te₃ from the Materials Project.", "In that growth, with the Fermi level at the conduction-band bottom, the formation energies, in the order in which the acceptors would pin it, are −0.58 eV for the Ag vacancy (−), −1.03 eV for Ag on Y (2−), −1.31 eV for the Y vacancy (3−), 0.03 eV for Te on Y (3−), 0.62 eV for Te on Y (2−, spin 1/2), 0.33 eV for Ag on Y (−, spin 1/2), 1.29 eV for interstitial Te (2−), 2.84 eV for Ag on Te (3−), 1.30 eV for Te on Y (−), 2.73 eV for the Te vacancy (2−), 2.85 eV for Ag on Te (2−, spin 1/2), 1.48 eV for interstitial Te (−, spin 1/2), 7.69 eV for Y on Te (3−), 2.81 eV for Ag on Te (−), 3.00 eV for the Te vacancy (−, spin 1/2), 7.00 eV for Y on Te (2−, spin 1/2) and 6.53 eV for Y on Te (−, spin 1). Where a defect costs more at a greater charge, by these energies it never takes that charge with the Fermi level in the gap. For Te on Y (5−) there is only a rough estimate from PBEsol, by which it would pin the Fermi level later. Around the Ag vacancy (−), its 4 nearest Te (at first 2.88 Å away) move by under 0.05 Å on average.", "Te on Y (3+) and Te on Y (2+) are left out, since each doesn't hold that charge here, and takes electrons from the valence band or from distant atoms. Whether a defect holds a charge was tested only in PBEsol or r²SCAN, so a state that is left out might be held with the Fermi level between r²SCAN's band edge and HSE06's. The p-type limit lies beyond r²SCAN's own band edge, so such a state could pin the Fermi level sooner. A hole or an electron in a wide orbital that is made of a band's own states is taken to move with that band's edge from r²SCAN to HSE06. The formation energies above include that change, which is 0.15 eV for the Te vacancy (−, spin 1/2), 0.23 eV for Ag on Y (−, spin 1/2), 0.61 eV for Y on Te (3−) and 0.30 eV for Y on Te (2−, spin 1/2).", "The remaining notes are on the crystal's structure and ground state.", "Only estimates put some other structures of this formula higher, so one may still be lower. They rest on stored DFT results in our DFT code's r²SCAN, shifted by a fit to the scale of our DFT code's r²SCAN+rVV10. Only the shift depends on structures that a learned potential relaxed."]}, "run_times": {"this_property": ["Our DFT code, r²SCAN single point, 2 runs (8 atoms): 10 s (48 k-points) and 25 s (160 k-points) on 4 vCPUs.", "Our DFT code, r²SCAN single point with band energies, 5 runs (8 atoms): from 9 s (48 k-points, bands at 6 k-points) to 16 s (48 k-points, bands at 46 k-points) on 4 vCPUs, summing to 64 s.", "Our DFT code, HSE06 single point with band energies (8 atoms, 64 k-points, bands at 2 k-points): 65 s on 16 vCPUs (AMD EPYC).", "Our DFT code, r²SCAN DFPT Γ-point phonons, permittivity and Born charges with their ground state (8 atoms, 90 k-points, further k-points of its own for the field's response): 65 s on 16 vCPUs (AMD EPYC).", "pydefect, finite-size charge corrections, 102 runs: 2 to 3 s each on 4 vCPUs, summing to 3.7 min.", "Its runs, timed or not, include those on the perfect crystal, and any on an element, but not those behind its hull of competing phases."]}}